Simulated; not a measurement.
{"formula": "C36H20F8N4O8", "space_group": "P-1", "property": "orbital make-up of the electronic states", "method": {"name": "r²SCAN+rVV10, with Löwdin's projections of the states", "program": "our DFT code", "known_error": "In our tests on 61 crystals, our DFT code and VASP agreed within 0.05 eV on a centre and 1 point on a share nine times in ten, but another choice of orbitals often changes a share by 10 to 60% of itself, and typically moves a centre by 0.1 eV, or by 0.3 for an early metal's d and 0.7 for a metal's p."}, "notes": ["Our DFT code projects the states on free atoms' orbitals, made orthogonal by Löwdin's method, and our own script averages over energy, so counts and shares are approximate.", "A shell's centre is the mean energy of the middle 80% of its filled states, over all its element's atoms, and its marks are the means around their 10% and 90% points. Its count includes its share of the bonds, so a formally empty shell has one too.", "Energies are from the valence-band top, and states are counted down to −12 eV. A shell may have gaps between its marks, so its centre is a mean and needn't be a level. Weight in a distant band can pull a mark far out, and the centre too.", "The shares of the highest filled and the lowest empty state are means over any states that are degenerate with them. Those within 0.3 eV can differ, since a flatter band nearby can outweigh that state.", "The rest of the states lies in shells that aren't named, such as most elements' outer s, or in no orbital, as between the atoms.", "The remaining notes are on the crystal's structure and ground state.", "In a crystal of molecules, the gap in r²SCAN+rVV10 was typically 35 to 45% narrower than by G₀W₀ in our tests."], "caution": "Some of these results are doubtful; see the notes after them.", "structure": {"cell": {"a": 7.814, "b": 9.61, "c": 10.78, "alpha": 87.86, "beta": 71.81, "gamma": 74.83}, "sites": [["C", "2i", 0.0325, 0.4781, 0.1174], ["C", "2i", 0.0524, 0.0672, 0.0859], ["C", "2i", 0.0718, 0.7369, 0.4062], ["C", "2i", 0.1043, 0.1628, 0.5162], ["C", "2i", 0.1218, 0.4131, 0.8872], ["C", "2i", 0.128, 0.8785, 0.9196], ["C", "2i", 0.1398, 0.7467, 0.2709], ["C", "2i", 0.1537, 0.3948, 0.0075], ["C", "2i", 0.1702, 0.0252, 0.5576], ["C", "2i", 0.1776, 0.9502, 1.0072], ["C", "2i", 0.1756, 0.6294, 0.4654], ["C", "2i", 0.2094, 0.2026, 0.3968], ["C", "2i", 0.2467, 0.3178, 0.7687], ["C", "2i", 0.2613, 0.7475, 0.835], ["C", "2i", 0.3024, 0.6498, 0.199], ["C", "2i", 0.3339, 0.9343, 0.4786], ["C", "2i", 0.337, 0.5352, 0.3886], ["C", "2i", 0.3696, 0.105, 0.3226], ["H", "2i", 0.0625, 0.8255, 0.2203], ["H", "2i", 0.0966, 0.9849, 0.6481], ["H", "2i", 0.1364, 0.6192, 0.5703], ["H", "2i", 0.1666, 0.3079, 0.3607], ["H", "2i", 0.3568, 0.6498, 0.0932], ["H", "2i", 0.4129, 0.1155, 0.7165], ["H", "2i", 0.39, 0.8275, 0.508], ["H", "2i", 0.485, 0.536, 0.8021], ["H", "2i", 0.4228, 0.4487, 0.4273], ["H", "2i", 0.4511, 0.1306, 0.2273], ["O", "2i", 0.2778, 0.744, 0.7171], ["O", "2i", 0.2887, 0.1831, 0.7966], ["O", "2i", 0.298, 0.3668, 0.6611], ["O", "2i", 0.3458, 0.652, 0.8958], ["N", "2i", 0.3951, 0.5467, 0.2588], ["N", "2i", 0.4299, 0.9738, 0.3632], ["F", "2i", 0.0719, 0.4549, 0.23], ["F", "2i", 0.1109, 0.1293, 0.1686], ["F", "2i", 0.3075, 0.3016, 0.0184], ["F", "2i", 0.3506, 0.909, 1.0163]], "relaxed_in": "r²SCAN+rVV10", "starting_structure": "a measured one from the Crystallography Open Database"}, "values": {"filled_shells": {"C 2p": {"electrons_per_atom": 2.5, "centre_eV": -5.29, "lower_mark_eV": -9.7, "upper_mark_eV": -1.2}, "H 1s": {"electrons_per_atom": 0.6, "centre_eV": -6.32, "lower_mark_eV": -10.2, "upper_mark_eV": -3.5}, "O 2p": {"electrons_per_atom": 4.7, "centre_eV": -2.89, "lower_mark_eV": -6.9, "upper_mark_eV": -0.4}, "N 2p": {"electrons_per_atom": 3.5, "centre_eV": -5.67, "lower_mark_eV": -10.7, "upper_mark_eV": -1.4}, "F 2p": {"electrons_per_atom": 5.2, "centre_eV": -6.0, "lower_mark_eV": -9.3, "upper_mark_eV": -3.2}}, "shares_within_0.3_eV_of_the_valence_band_top_percent": {"O 2p": 47, "C 2p": 39, "F 2p": 11, "the rest": 2}, "shares_within_0.3_eV_of_the_conduction_band_bottom_percent": {"C 2p": 71, "N 2p": 25, "O 2p": 1, "the rest": 3}, "shares_of_the_highest_filled_state_percent": {"O 2p": 69, "C 2p": 25, "F 2p": 3, "N 2p": 1, "the rest": 2}, "shares_of_the_lowest_empty_state_percent": {"C 2p": 72, "N 2p": 25, "the rest": 3}}, "ground_state": {"method": "r²SCAN+rVV10", "program": "our DFT code", "energy_above_hull_meV_per_atom": 308, "magnetic_order": "none"}, "notes_on_the_results": {"notes": ["What a shell has below the lowest energy that is counted, as in the 2s bands of N, O and F, is left out, so its count can be short. That limit may run through a band here, so the marks and centres of H 1s and N 2p may depend on it.", "The remaining notes are on the crystal's structure and ground state.", "Its volume ends 8% smaller and its cell's a ends 6% shorter than in the measured structure from which it began. The calculation leaves out thermal and zero-point expansion."]}, "run_times": {"this_property": ["Our DFT code, r²SCAN+rVV10 single point with density of states (76 atoms, 36 k-points, 288-point k-mesh for the density of states): 8.0 min on 16 vCPUs (Intel Xeon)."]}}